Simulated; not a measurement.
{"title": "Selective deposition: a molecule's loss from a full layer of Si(nPr)(OMe)₃ [trimethoxy(propyl)silane] on bare TiN(100), by H₂ [hydrogen]", "notation": "A star marks what is bound to the surface. Where an atom or a bond is called the face's, it may be the layer's.", "scope": "Only a few sorts of loss were searched, and “the by-product” is whatever leaves the layer. The co-reactant has to react within the layer. Any that splits elsewhere on the metal and diffuses in is left out. No other isomer of what leaves was searched.", "series": [{"series": "Selective deposition: a molecule's loss from a layer of Si(nPr)(OMe)₃ [trimethoxy(propyl)silane] on each surface, by H₂ [hydrogen]", "what_changes": "the surface"}, {"series": "Selective deposition: a molecule's loss from a layer of each inhibitor on bare TiN(100), by H₂ [hydrogen]", "what_changes": "the inhibitor"}, {"series": "Selective deposition: a molecule's loss from a layer of Si(nPr)(OMe)₃ [trimethoxy(propyl)silane] on bare TiN(100), by each co-reactant", "what_changes": "the co-reactant"}], "method": {"slab": "The slab was cut from the bulk crystal, with 4 atomic layers. The lowest 2 are held at the bulk's places. Its pattern was then repeated in a wider cell. It carries a layer of SiC₅H₁₃O₂ and CH₃O from Si(nPr)(OMe)₃, held by Si–N and O–Ti bonds (Si(nPr)(OMe)₃ → SiC₅H₁₃O₂* + CH₃O*), with 3 in the cell, or 1.7 per nm². Learned potentials proposed that packing, and it's full by our own criterion. For each sort of loss up to three molecules were tried, from the half that the potential finds better held (or the nearest pairs, for a disulfide), and the easiest is given. A weaker one may go sooner, and the last ones later. For this record DFT relaxed all but the 80 held atoms of the slab's 238 (Ti₈₀Si₃C₁₈H₄₈N₈₀O₉), in a periodic cell of 13.36 by 13.36 Å at 90° (1.78 nm²) that is 27.5 Å high.", "dft": "Plane-wave PAW DFT, with a cutoff of 540 eV (around which the plane waves fade out), a 2×2 mesh of k-points shifted from Γ by 0.5 and 0.5 of a step, Gaussian smearing of 0.2 eV and a dipole correction. Each gas is one molecule in a box, at the same cutoff. Structures were converged on r²SCAN+rVV10's own forces, to 0.03 eV/Å unless a doubt says otherwise, by our optimiser, in which a learned potential only chooses the next point. Each energy is then a single point with a search for lower electronic states, magnetic ones included. The values in optB88-vdW, rev-vdW-DF2 and RPBE are such single points on r²SCAN+rVV10's structures, and not those methods' own minima or saddles. RPBE has no dispersion term, so can put a state that dispersion binds, as it does a large adsorbed molecule, far too high.", "search_for_poses": "The bound state is the lowest unreacted one that the searches for reactions met, so only places near the reacting sites were tried.", "search_for_reactions": "The sorts of reaction were chosen by rule, from the molecule's groups and the face's sites. Each was searched with the potential PET-MAD (PET-MAD-S 1.6, learned from r²SCAN without spin), with D3(BJ) added, from many docked starts at a few sites of each kind, by climbing from half-made bonds and by driving them. DFT followed the likeliest paths of the likeliest sorts, going by their tops and by how firmly their products are held. A product is its own path's, where one was joined, and a lower one may lie at another site. A saddle has a negative curvature in DFT, and was followed down on both sides. No barrier was searched for between the gas, the bound state and a path's own start. A lower path, or another reaction altogether, may exist.", "warnings": "The optimiser's points go through the program's interface for dynamics, which can warn of a trajectory's energy whenever the search jumps to an unrelated structure. A real change of electronic state at a given structure shows against its single point, and is then listed as a doubt.", "states": "All of these are r²SCAN+rVV10's, unless a key names another method. An atom's number is its place in the cell, and a bonded neighbour is any atom within about 1.3 times the sum of the covalent radii, which at a saddle can be a mere contact. An imaginary wavenumber is from DFT's curvature along a direction that the optimiser's model gave, so its size is a lower limit. The dipole is the whole cell's, and is positive where its positive end is on top. Lists of vibrations hold the other atoms still, and so can give a smaller imaginary one. Positions are those of the molecule and the atoms that hold it, with the vacuum along +z."}, "known_errors": ["This method's transition states missed our check against measurements: r²SCAN+rVV10 put 18 of 19, mostly of small molecules on silicon and metals, lower against the gas than experiments do, and was off by 0.38 eV on average (76% of their mean size, or 3.7 decades in a rate at 250 °C), and rev-vdW-DF2 by 0.30 eV (59%). A second check judged r²SCAN+rVV10's mean errors by pass marks that we fixed beforehand. Its measurements are mostly of small molecules, and its desorptions mostly of weakly bound ones, near 200 K. The 55 free-energy barriers to desorption from metals were 22% off, mostly too high, which passes, but is no better than guessing one value for all (rev-vdW-DF2 was 30% off, mostly too low, and misses). Without Au and Ag r²SCAN+rVV10's error is 32%, which would miss. The 31 on bare oxides and graphite were 18% off, which passes (rev-vdW-DF2 was 29% off, and misses). The 20 prefactors of desorption were 1.5 decades off, mostly too high, which only just passes, but is no better than guessing one value for all. The 16 free-energy barriers to a first reaction on metals were 26% off, mostly too low, which misses (rev-vdW-DF2 was 26% off, mostly too low, and misses). The 14 free-energy barriers to a layer's decomposition on metals were 51% off, mostly too high, which misses, and is no better than guessing one value for all (rev-vdW-DF2 was 50% off, and misses). The worst was four times too high, in a perfect layer that left its fragments no free site, and 3 more layers gave no value. The 10 chances that a precursor reacts at a collision were 4.2 decades off, too high in 8, which misses, and is no better than guessing one value for all (rev-vdW-DF2 was 4.0 decades off, too high in 8, and misses). About half of those references are our estimates from the dose that saturates a face, whereas the calculation is for its best site. The 12 chances that H₂ or CH₄ reacts at a collision with a metal were 1.6 decades off, too high in 12, which passes (rev-vdW-DF2 was 1.0 decades off, too high in 10, and passes). The 43 full layers' densities were 27% off, which misses. On metals the outcome was right for 42 of 43 molecules that react on heating, and 18 of 27 that leave whole, which misses. Another 5 of its slowest cases hadn't ended. No rate was checked for a precursor of Mo, Ru or Hf, on a native oxide, or for any precursor on a layer.", "Outside the rates, energies are electronic ones, extrapolated to no smearing, with no zero-point, thermal or entropy terms and no spin–orbit coupling. They hold for this slab and coverage, and the slab's size wasn't varied for this case.", "The layer is one small, perfect patch, and its neighbours' rearranging adds noise to every energy. A molecule beside a gap, a step or an earlier loss may go much sooner. One that has made further bonds to the face or to its neighbours, which this layer leaves out, may go much later.", "These are calculated steps on ideal slabs, and no forecast of whether or where a film grows, even where the methods agree. A rule that we built on such steps called 22 of 50 published cases of selective deposition rightly (44%), where always saying “no selectivity” gets 25."], "reactions": [{"sort": "the group's removal with the co-reactant", "equation": "C₅H₁₃O₂Si* + H₂ → C₅H₁₄O₂Si + H*", "outcome": "DFT joined no sound path from the reactants to the product. A further search near the proposed top found a saddle.", "doubts": ["Some of these results are doubtful; see the notes after them."], "values": [{"quantity": "energy of the highest saddle, from the reactants apart", "eV": {"r²SCAN+rVV10": 1.68, "optB88-vdW": 1.59, "rev-vdW-DF2": 1.58, "RPBE": 1.15}, "agreement": "The slab's 3 methods with dispersion agree on the sign, and span 0.10 eV, or 6% of r²SCAN+rVV10's value. RPBE, without dispersion, has the same sign as r²SCAN+rVV10."}, {"quantity": "reaction energy with the by-product in the gas, from the reactants apart", "eV": {"r²SCAN+rVV10": 2.23, "optB88-vdW": 2.24, "rev-vdW-DF2": 1.95, "RPBE": -0.22}, "agreement": "The slab's 3 methods with dispersion agree on the sign, and span 0.29 eV, or 13% of r²SCAN+rVV10's value. RPBE, without dispersion, has the opposite sign to r²SCAN+rVV10."}], "states": [{"state": "the saddle", "lengths_Å": {"Si161–H239": 1.49, "H240–N158": 1.39, "H239–H240": 2.72, "Si161–N158": 3.3, "O173–Ti128": 3.74, "O178–Ti123": 4.17}, "imaginary_wavenumber_per_cm": 1204, "bonded_neighbours_Å": {"Ti123": "H240 1.99, N103 2.01, N156 2.08, N159 2.12, N155 2.12, N158 2.22", "Ti128": "N108 2.00, N147 2.07, N146 2.13, N159 2.13, N158 2.20, H240 2.02", "N158": "Ti140 2.07, Ti88 2.08, Ti137 2.08, Ti128 2.20, Ti123 2.22", "Si161": "H239 1.49, O178 1.63, O173 1.66, C164 1.86", "O173": "C172 1.44, Si161 1.66, Ti140 2.35", "O178": "C177 1.42, Si161 1.63", "H239": "Si161 1.49", "H240": "Ti123 1.99, Ti128 2.02"}, "bader_charges_e": {"Ti123": 1.78, "Ti128": 1.78, "N158": -1.6, "Si161": 3.1, "O173": -1.42, "O178": -1.43, "H239": -0.73, "H240": -0.15}, "work_function_eV": 2.06, "dipole_e_Å": 0.46}, {"state": "the surface after the step", "is": "a minimum", "lengths_Å": {"H240–N158": 1.03}, "bonded_neighbours_Å": {"Ti123": "N103 1.99, N156 2.06, N155 2.10, N159 2.11, N158 2.23", "Ti128": "N108 1.99, N147 2.07, N146 2.11, N159 2.12, N158 2.21", "N158": "H240 1.03, Ti128 2.21, Ti140 2.23, Ti123 2.23, Ti137 2.25", "H240": "N158 1.03"}, "bader_charges_e": {"Ti123": 1.81, "Ti128": 1.8, "N158": -1.66, "H240": 0.3}, "work_function_eV": 2.14, "dipole_e_Å": 0.38}], "vibrations_at_its_top": {"method": "r²SCAN+rVV10, harmonic, with imaginary wavenumbers written as negative", "moving_atoms": "C5H15NO2SiTi2", "zero_point_energy_less_the_reactants_eV": 0.01, "wavenumbers_per_cm": [3099, 3098, 3093, 3085, 3080, 3052, 3038, 3021, 3019, 3007, 3001, 2983, 2970, 2146, 1493, 1491, 1491, 1489, 1486, 1474, 1465, 1463, 1458, 1429, 1392, 1359, 1331, 1230, 1221, 1207, 1200, 1167, 1161, 1106, 1095, 1086, 1045, 1033, 1012, 909, 879, 819, 782, 768, 748, 701, 662, 538, 530, 465, 438, 403, 362, 322, 305, 293, 287, 269, 259, 257, 254, 250, 229, 224, 209, 195, 163, 153, 132, 123, 109, 85, 81, 76, 63, 57, 40, -1198]}, "positions_Å": {"the saddle": "Ti88 11.35 7.35 10.26; N103 12.03 9.35 10.25; N108 13.36 6.68 10.26; Ti123 12.06 9.38 12.26; Ti128 13.38 6.69 12.26; Ti137 9.30 7.99 12.24; Ti140 10.69 5.33 12.29; N146 12.70 4.67 12.38; N147 15.34 6.01 12.37; N155 10.03 10.00 12.34; N156 12.71 11.35 12.38; N158 11.27 7.31 12.34; N159 14.07 8.71 12.33; Si161 10.40 6.86 15.49; C162 7.28 5.46 17.99; C163 7.99 5.92 16.73; C164 9.40 6.45 17.00; H165 6.27 5.09 17.78; H166 7.84 4.66 18.48; H167 7.19 6.28 18.71; H168 8.05 5.09 16.02; H169 7.40 6.70 16.23; H170 9.35 7.36 17.62; H171 9.97 5.73 17.60; C172 11.60 4.50 15.28; O173 10.77 5.48 14.64; H174 12.65 4.72 15.08; H175 11.34 3.52 14.87; H176 11.43 4.49 16.36; C177 11.95 8.89 16.34; O178 11.81 7.52 15.98; H179 11.89 9.53 15.45; H180 11.17 9.20 17.05; H181 12.92 9.02 16.81; H239 9.63 7.75 14.58; H240 12.07 7.74 13.38", "the surface after the step": "N103 12.02 9.34 10.23; N108 13.36 6.68 10.23; Ti123 12.04 9.40 12.22; Ti128 13.38 6.66 12.22; Ti137 9.27 8.02 12.23; Ti140 10.68 5.28 12.23; N146 12.69 4.67 12.39; N147 15.33 6.00 12.39; N155 10.02 9.99 12.34; N156 12.70 11.35 12.37; N158 11.35 7.34 12.75; N159 14.01 8.68 12.38; H240 11.32 7.38 13.78"}, "notes_on_the_results": {"doubts": ["Its saddle is that of one stage of the reaction, and wasn't joined to the reactants and the product, so a higher one may lie on the way."]}}], "rates": {"about": "Rates are by transition-state theory, from each named method's energies on r²SCAN+rVV10's structures, with a value for each temperature. The spread is the range of the methods' logarithms. rev-vdW-DF2 and optB88-vdW are close kin, so their agreement shows little. Gases are ideal, with their translation, rigid rotation, symmetry number and spin. Calculated vibrations are r²SCAN+rVV10's harmonic ones, of the whole molecule and of the surface's light atoms that it engages. A small imaginary one counts as real, and any under 50 cm⁻¹ is raised to that. Every site is taken to cover 0.2 nm², to match the calculated one, to ignore its neighbours and to trap each molecule that strikes it while it's empty. Desorption follows from that by detailed balance. “At once” marks a constant over kT/h, about 10¹³ s⁻¹, where this theory fails and no spread is given. A reaction's rate is how fast an unreacted site is converted for good, if that were its only reaction. A layer's group that leaves as a molecule counts as lost only once it's in the gas. The rate includes the wait for a molecule, so it can't exceed the collisions, and methods that all reach that limit may still differ on the barrier. Tunnelling, other conformers and a weakly bound molecule's free gliding are left out, so the spread isn't the whole error. These are single steps on an ideal face, and not rates of growth.", "celsius": [150, 250, 350, 450], "gas_pressure_Pa": 10, "log10_collisions_with_a_site_per_second": [5.3, 5.2, 5.2, 5.1], "reactions": [{"equation": "C₅H₁₃O₂Si* + H₂ → C₅H₁₄O₂Si + H*", "vibrations": "calculated", "log10_chance_that_a_colliding_molecule_reacts_before_it_leaves": {"r²SCAN+rVV10": [-21.5, -17.1, -14.4, -12.5], "rev-vdW-DF2": [-19.7, -16.1, -13.6, -11.8], "optB88-vdW": [-21.5, -16.5, -13.7, -11.9], "spread": [1.8, 1.0, 0.8, 0.7]}, "log10_rate_per_site_per_second": {"r²SCAN+rVV10": [-16.2, -11.9, -9.3, -7.4], "rev-vdW-DF2": [-14.4, -10.9, -8.4, -6.7], "optB88-vdW": [-16.2, -11.3, -8.6, -6.7], "spread": [1.8, 1.0, 0.9, 0.7]}}]}, "notes_on_the_results": {"doubts": ["No bound state of the whole molecule was found."]}, "run_times": ["r²SCAN+rVV10 relaxation, with the learned potential PET-MAD choosing the steps, 7 runs (218 to 240 atoms): 406 to 1,305 s each on 16 vCPUs (AMD EPYC, Intel Xeon).", "r²SCAN+rVV10 single point, with a search for lower electronic states, 7 runs (218 to 240 atoms): 1,229 to 5,503 s each on 16 vCPUs (AMD EPYC, Intel Xeon).", "r²SCAN+rVV10 relaxation of a molecule in the DFT code, with the learned potential PET-MAD choosing the steps, 2 runs (2 to 22 atoms): 13 to 297 s each on 8 vCPUs (AMD EPYC, Intel Xeon).", "r²SCAN+rVV10 single point of a molecule in the DFT code, with a search for lower electronic states, 2 runs (2 to 22 atoms): 18 to 315 s each on 8 vCPUs (AMD EPYC, Intel Xeon).", "search for the step's paths with the learned potential PET-MAD and D3(BJ) (240 atoms): 9,454 s on 32 vCPUs (AMD EPYC).", "r²SCAN+rVV10 search for saddles and their ends in the DFT code, with the learned potential PET-MAD choosing the steps (240 atoms): 5,689 s on 16 vCPUs (AMD EPYC).", "search for the lowest product with the learned potential PET-MAD and D3(BJ) (240 atoms): 994 s on 32 vCPUs (AMD EPYC).", "r²SCAN+rVV10 search near a path's top in the DFT code, with the learned potential PET-MAD choosing the steps (240 atoms): 3,006 s on 16 vCPUs (Intel Xeon).", "rev-vdW-DF2 single point, with a search for lower electronic states, 3 runs (218 to 240 atoms): 597 to 1,305 s each on 16 vCPUs (AMD EPYC, Intel Xeon).", "optB88-vdW single point, with a search for lower electronic states, 3 runs (218 to 240 atoms): 858 to 1,553 s each on 16 vCPUs (Intel Xeon).", "RPBE single point, with a search for lower electronic states, 3 runs (218 to 240 atoms): 483 to 634 s each on 16 vCPUs (AMD EPYC, Intel Xeon).", "anneals by molecular dynamics, and relaxations with a learned potential, and not DFT (218 atoms): 39 s on one shared H100.", "a run of the DFT code that needed more memory (218 atoms): 846 s on 16 vCPUs (AMD EPYC).", "r²SCAN+rVV10 single point, with a search for lower electronic states (218 atoms): 778 s on 32 vCPUs (Intel Xeon).", "rev-vdW-DF2 single point of a molecule in the DFT code, with a search for lower electronic states, 2 runs (2 to 22 atoms): 10 to 163 s each on 8 vCPUs (AMD EPYC, Intel Xeon).", "optB88-vdW single point of a molecule in the DFT code, with a search for lower electronic states, 2 runs (2 to 22 atoms): 10 to 166 s each on 8 vCPUs (AMD EPYC, Intel Xeon).", "RPBE single point of a molecule in the DFT code, with a search for lower electronic states, 2 runs (2 to 22 atoms): 6 to 104 s each on 8 vCPUs (AMD EPYC, Intel Xeon).", "r²SCAN+rVV10 force constants by finite differences in the DFT code, 7 runs (218 to 240 atoms): 1,176 to 8,299 s each on 16 vCPUs (AMD EPYC, Intel Xeon).", "r²SCAN+rVV10 force constants by finite differences in the DFT code, 2 runs (2 to 22 atoms): 25 to 1,096 s each on 8 vCPUs (AMD EPYC)."]}